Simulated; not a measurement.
{"material": "Si₀.₄₀₆₂₅Ge₀.₅₉₃₇₅/Si₀.₈₁₂₅Ge₀.₁₈₇₅ on Si(001)", "family": "junctions of silicon, germanium and tin", "design": {"substrate": "Si", "face": "001", "first": "Si0.40625Ge0.59375", "second": "Si0.8125Ge0.1875"}, "junction": "Si₀.₄₀₆₂₅Ge₀.₅₉₃₇₅/Si₀.₈₁₂₅Ge₀.₁₈₇₅ on Si(001)", "substrate": "Si", "face": "001", "method": "VASP. Each layer is strained to the substrate's lattice and relaxed in r²SCAN+rVV10. Its band edges are HSE06's, plus the shift that spin–orbit coupling gives the valence edge in r²SCAN. A superlattice of the two, relaxed in r²SCAN, lines them up. An alloy's conduction edge is the centre of its lowest unfolded valley. Its valence edge comes from the centre of its cell's three top levels, split again by the standard three-band formula, with its parents' calculated splitting under this strain and the cell's own strength of spin–orbit coupling.", "check_against_measurements": {"summary": "Against 19 measured junctions on (001), the barrier for holes missed by 0.10 eV on average, which passed narrowly. Most were measured by only one laboratory each, 17 have pure silicon as one side, and only three differ in tin, by up to 10%. The four barriers for electrons all join silicon to alloys with at most 35% germanium, so those in germanium-rich or tin alloys are unchecked, as are junctions of germanium with its tin alloys, the (110) face and the gaps.", "properties": {"barrier for holes": {"bar": "met", "least_change_taken_as_resolved": "0.2 eV"}, "barrier for electrons": {"bar": "missed, with only four measured junctions against the six needed, though those were 0.05 eV off on average", "least_change_taken_as_resolved": "0.2 eV"}}}, "limits": "The atoms are at rest and the interfaces abrupt. Each layer is taken as coherent and uniform, whether or not it could be grown so. This method's gaps are mostly too small, by up to about 0.3 eV in cubic III–V compounds, 0.5 in cubic II–VI ones and 0.9 in ZnO, so it can close a narrow gap that is really open. Against the centre of the top levels in cells of 256 atoms, in r²SCAN without spin–orbit coupling, an alloy's valence edge was mostly within 0.04 eV, but up to 0.12 too low in alloys of very unlike anions, whose highest, partly localised level lay up to 0.18 above it. The small cell also mixes the valleys, so the conduction edge can lie 0.3 eV above the cell's lowest level, and is then uncertain by about 0.1.", "definition": "A barrier is the step in energy that a carrier meets in passing from the first layer into the second, as the mean of the superlattice's two interfaces. For electrons it is the second layer's conduction edge less the first's, and for holes the first layer's valence edge less the second's.", "barriers_eV": {"HSE06": {"electrons": -0.155, "holes": 0.389}, "HSE06 with spin–orbit coupling": {"electrons": -0.155, "holes": 0.422}}, "alignment_as_calculated": "of type II, with electrons in the second layer and holes in the first, whose edges lie 0.56 eV apart, though its smaller barrier is near enough to zero for the method's error to change the type", "first_layer": {"material": "Si0.40625Ge0.59375", "cell": "one special quasirandom structure of 32 atoms", "unstrained_a_by_Vegards_law_A": 5.561, "mean_strain_in_plane_percent": -2.32, "strain_along_growth_axis_percent": 1.48, "mean_tensile_stress_in_plane_GPa": -3.8, "mean_bond_lengths_A": {"Ge–Ge": 2.416, "Si–Ge": 2.373, "Si–Si": 2.342}, "band_gap_eV": {"HSE06": 0.78, "HSE06 with spin–orbit coupling": 0.713}, "HSE06_valleys_above_conduction_edge_eV": {"Δ": [0.0, 0.0, 0.33], "X": [0.15, 0.14, 0.42], "L": [0.51, 0.53, 0.53, 0.53], "Γ": [1.61]}, "splitting_of_top_two_valence_bands_from_its_parents_under_this_strain_eV": 0.105, "small_cells_own_highest_level_above_the_valence_edge_eV": 0.003, "structure_before_relaxing": {"cell_A": [[7.682, 0.0, 0.0], [0.0, 7.682, 0.0], [0.0, 0.0, 11.37]], "symbols": ["Si", "Si", "Ge", "Ge", "Ge", "Si", "Si", "Ge", "Ge", "Ge", "Ge", "Ge", "Ge", "Si", "Ge", "Ge", "Si", "Ge", "Si", "Ge", "Ge", "Si", "Ge", "Si", "Si", "Ge", "Ge", "Si", "Ge", "Ge", "Si", "Si"], "positions_A": [[0.0, 0.0, 0.711], [1.92, 0.0, 2.132], [1.92, 1.92, 3.553], [0.0, 1.92, 4.974], [0.0, 0.0, 6.396], [1.92, 0.0, 7.817], [1.92, 1.92, 9.238], [0.0, 1.92, 10.659], [0.0, 3.841, 0.711], [1.92, 3.841, 2.132], [1.92, 5.762, 3.553], [0.0, 5.762, 4.974], [0.0, 3.841, 6.396], [1.92, 3.841, 7.817], [1.92, 5.762, 9.238], [0.0, 5.762, 10.659], [3.841, 0.0, 0.711], [5.762, 0.0, 2.132], [5.762, 1.92, 3.553], [3.841, 1.92, 4.974], [3.841, 0.0, 6.396], [5.762, 0.0, 7.817], [5.762, 1.92, 9.238], [3.841, 1.92, 10.659], [3.841, 3.841, 0.711], [5.762, 3.841, 2.132], [5.762, 5.762, 3.553], [3.841, 5.762, 4.974], [3.841, 3.841, 6.396], [5.762, 3.841, 7.817], [5.762, 5.762, 9.238], [3.841, 5.762, 10.659]]}, "structure_after_relaxing": {"cell_A": [[7.682, 0.0, 0.0], [0.0, 7.682, 0.0], [0.0, 0.0, 11.286]], "symbols": ["Si", "Si", "Ge", "Ge", "Ge", "Si", "Si", "Ge", "Ge", "Ge", "Ge", "Ge", "Ge", "Si", "Ge", "Ge", "Si", "Ge", "Si", "Ge", "Ge", "Si", "Ge", "Si", "Si", "Ge", "Ge", "Si", "Ge", "Ge", "Si", "Si"], "positions_A": [[0.024, -0.001, 0.719], [1.932, -0.008, 2.062], [1.927, 1.886, 3.486], [-0.023, 1.912, 4.922], [-0.003, 0.004, 6.411], [1.936, 0.024, 7.786], [1.956, 1.916, 9.161], [0.034, 1.887, 10.569], [-0.005, 3.842, 0.695], [1.959, 3.85, 2.084], [1.955, 5.797, 3.511], [0.012, 5.769, 4.946], [0.027, 3.835, 6.382], [1.934, 3.816, 7.79], [1.951, 5.764, 9.164], [-0.022, 5.796, 10.573], [3.818, 0.003, 0.673], [5.752, 0.025, 2.083], [5.753, 1.914, 3.515], [3.862, 1.908, 4.926], [3.843, -0.022, 6.376], [5.745, -0.026, 7.791], [5.728, 1.888, 9.188], [3.81, 1.914, 10.591], [3.845, 3.839, 0.648], [5.722, 3.815, 2.107], [5.728, 5.766, 3.539], [3.829, 5.774, 4.95], [3.814, 3.862, 6.346], [5.75, 3.87, 7.797], [5.732, 5.794, 9.192], [3.86, 5.77, 10.595]]}}, "second_layer": {"material": "Si0.8125Ge0.1875", "cell": "one special quasirandom structure of 32 atoms", "unstrained_a_by_Vegards_law_A": 5.473, "mean_strain_in_plane_percent": -0.75, "strain_along_growth_axis_percent": 0.39, "mean_tensile_stress_in_plane_GPa": -1.2, "mean_bond_lengths_A": {"Ge–Ge": 2.424, "Si–Ge": 2.381, "Si–Si": 2.349}, "band_gap_eV": {"HSE06": 1.014, "HSE06 with spin–orbit coupling": 0.98}, "HSE06_valleys_above_conduction_edge_eV": {"Δ": [0.0, 0.0, 0.09], "X": [0.09, 0.09, 0.2], "L": [0.93, 0.92, 0.92, 0.93], "Γ": [2.13]}, "splitting_of_top_two_valence_bands_from_its_parents_under_this_strain_eV": 0.043, "small_cells_own_highest_level_above_the_valence_edge_eV": -0.001, "structure_before_relaxing": {"cell_A": [[7.682, 0.0, 0.0], [0.0, 7.682, 0.0], [0.0, 0.0, 11.024]], "symbols": ["Si", "Si", "Si", "Si", "Si", "Si", "Ge", "Si", "Si", "Ge", "Si", "Si", "Si", "Si", "Si", "Si", "Si", "Ge", "Ge", "Si", "Si", "Si", "Si", "Ge", "Si", "Si", "Si", "Si", "Si", "Si", "Si", "Ge"], "positions_A": [[0.0, 0.0, 0.689], [1.92, 0.0, 2.067], [1.92, 1.92, 3.445], [0.0, 1.92, 4.823], [0.0, 0.0, 6.201], [1.92, 0.0, 7.579], [1.92, 1.92, 8.957], [0.0, 1.92, 10.335], [0.0, 3.841, 0.689], [1.92, 3.841, 2.067], [1.92, 5.762, 3.445], [0.0, 5.762, 4.823], [0.0, 3.841, 6.201], [1.92, 3.841, 7.579], [1.92, 5.762, 8.957], [0.0, 5.762, 10.335], [3.841, 0.0, 0.689], [5.762, 0.0, 2.067], [5.762, 1.92, 3.445], [3.841, 1.92, 4.823], [3.841, 0.0, 6.201], [5.762, 0.0, 7.579], [5.762, 1.92, 8.957], [3.841, 1.92, 10.335], [3.841, 3.841, 0.689], [5.762, 3.841, 2.067], [5.762, 5.762, 3.445], [3.841, 5.762, 4.823], [3.841, 3.841, 6.201], [5.762, 3.841, 7.579], [5.762, 5.762, 8.957], [3.841, 5.762, 10.335]]}, "structure_after_relaxing": {"cell_A": [[7.682, 0.0, 0.0], [0.0, 7.682, 0.0], [0.0, 0.0, 10.989]], "symbols": ["Si", "Si", "Si", "Si", "Si", "Si", "Ge", "Si", "Si", "Ge", "Si", "Si", "Si", "Si", "Si", "Si", "Si", "Ge", "Ge", "Si", "Si", "Si", "Si", "Ge", "Si", "Si", "Si", "Si", "Si", "Si", "Si", "Ge"], "positions_A": [[0.023, -0.006, 0.666], [1.912, -0.001, 2.071], [1.917, 1.897, 3.459], [0.024, 1.92, 4.837], [-0.003, -0.007, 6.176], [1.914, -0.027, 7.531], [1.896, 1.924, 8.904], [-0.024, 1.921, 10.311], [-0.022, 3.849, 0.667], [1.914, 3.841, 2.072], [1.917, 5.784, 3.458], [-0.003, 5.761, 4.811], [0.004, 3.847, 6.176], [1.914, 3.869, 7.531], [1.896, 5.758, 8.904], [0.003, 5.762, 10.286], [3.817, -0.007, 0.707], [5.768, -0.029, 2.054], [5.764, 1.945, 3.459], [3.817, 1.92, 4.838], [3.845, -0.008, 6.187], [5.769, -0.0, 7.546], [5.786, 1.917, 8.906], [3.867, 1.921, 10.315], [3.863, 3.85, 0.707], [5.769, 3.869, 2.056], [5.765, 5.739, 3.458], [3.844, 5.761, 4.812], [3.838, 3.848, 6.187], [5.769, 3.841, 7.546], [5.785, 5.765, 8.905], [3.837, 5.762, 10.286]]}}, "superlattice_before_relaxing": {"cell_A": [[7.682, 0.0, 0.0], [0.0, 7.682, 0.0], [0.0, 0.0, 33.413]], "symbols": ["Si", "Si", "Ge", "Ge", "Ge", "Si", "Si", "Ge", "Ge", "Ge", "Ge", "Ge", "Ge", "Si", "Ge", "Ge", "Si", "Ge", "Si", "Ge", "Ge", "Si", "Ge", "Si", "Si", "Ge", "Ge", "Si", "Ge", "Ge", "Si", "Si", "Si", "Si", "Ge", "Ge", "Ge", "Ge", "Ge", "Ge", "Si", "Ge", "Si", "Ge", "Si", "Ge", "Ge", "Si", "Si", "Si", "Si", "Si", "Si", "Si", "Ge", "Si", "Si", "Ge", "Si", "Si", "Si", "Si", "Si", "Si", "Si", "Ge", "Ge", "Si", "Si", "Si", "Si", "Ge", "Si", "Si", "Si", "Si", "Si", "Si", "Si", "Ge", "Si", "Si", "Si", "Si", "Si", "Ge", "Si", "Si", "Si", "Ge", "Ge", "Si", "Si", "Si", "Si", "Si"], "positions_A": [[0.024, 7.681, 0.719], [1.932, 7.674, 2.062], [1.927, 1.886, 3.486], [7.659, 1.912, 4.922], [7.679, 0.004, 6.411], [1.936, 0.024, 7.786], [1.956, 1.916, 9.161], [0.034, 1.887, 10.569], [7.677, 3.842, 0.695], [1.959, 3.85, 2.084], [1.955, 5.797, 3.511], [0.012, 5.769, 4.946], [0.027, 3.835, 6.382], [1.934, 3.816, 7.79], [1.951, 5.764, 9.164], [7.66, 5.796, 10.573], [3.818, 0.003, 0.673], [5.752, 0.025, 2.083], [5.753, 1.914, 3.515], [3.862, 1.908, 4.926], [3.843, 7.66, 6.376], [5.745, 7.656, 7.791], [5.728, 1.888, 9.188], [3.81, 1.914, 10.591], [3.845, 3.839, 0.648], [5.722, 3.815, 2.107], [5.728, 5.766, 3.539], [3.829, 5.774, 4.95], [3.814, 3.862, 6.346], [5.75, 3.87, 7.797], [5.732, 5.794, 9.192], [3.86, 5.77, 10.595], [0.024, 7.681, 12.005], [1.932, 7.674, 13.348], [1.927, 1.886, 14.772], [7.659, 1.912, 16.208], [7.677, 3.842, 11.981], [1.959, 3.85, 13.37], [1.955, 5.797, 14.797], [0.012, 5.769, 16.232], [3.818, 0.003, 11.96], [5.752, 0.025, 13.369], [5.753, 1.914, 14.801], [3.862, 1.908, 16.213], [3.845, 3.839, 11.934], [5.722, 3.815, 13.393], [5.728, 5.766, 14.825], [3.829, 5.774, 16.236], [0.023, 7.676, 17.596], [1.912, 7.681, 19.001], [1.917, 1.897, 20.388], [0.024, 1.92, 21.766], [7.679, 7.675, 23.105], [1.914, 7.655, 24.46], [1.896, 1.924, 25.833], [7.658, 1.921, 27.241], [7.66, 3.849, 17.596], [1.914, 3.841, 19.001], [1.917, 5.784, 20.387], [7.679, 5.761, 21.74], [0.004, 3.847, 23.105], [1.914, 3.869, 24.46], [1.896, 5.758, 25.833], [0.003, 5.762, 27.215], [3.817, 7.675, 17.636], [5.768, 7.653, 18.984], [5.764, 1.945, 20.388], [3.817, 1.92, 21.767], [3.845, 7.674, 23.116], [5.769, 7.682, 24.476], [5.786, 1.917, 25.835], [3.867, 1.921, 27.244], [3.863, 3.85, 17.636], [5.769, 3.869, 18.985], [5.765, 5.739, 20.387], [3.844, 5.761, 21.741], [3.838, 3.848, 23.116], [5.769, 3.841, 24.475], [5.785, 5.765, 25.834], [3.837, 5.762, 27.215], [0.023, 7.676, 28.585], [1.912, 7.681, 29.99], [1.917, 1.897, 31.377], [0.024, 1.92, 32.755], [7.66, 3.849, 28.585], [1.914, 3.841, 29.99], [1.917, 5.784, 31.376], [7.679, 5.761, 32.73], [3.817, 7.675, 28.625], [5.768, 7.653, 29.973], [5.764, 1.945, 31.378], [3.817, 1.92, 32.756], [3.863, 3.85, 28.625], [5.769, 3.869, 29.974], [5.765, 5.739, 31.376], [3.844, 5.761, 32.73]]}, "superlattice_after_relaxing": {"cell_A": [[7.682, 0.0, 0.0], [0.0, 7.682, 0.0], [0.0, 0.0, 33.413]], "symbols": ["Si", "Si", "Ge", "Ge", "Ge", "Si", "Si", "Ge", "Ge", "Ge", "Ge", "Ge", "Ge", "Si", "Ge", "Ge", "Si", "Ge", "Si", "Ge", "Ge", "Si", "Ge", "Si", "Si", "Ge", "Ge", "Si", "Ge", "Ge", "Si", "Si", "Si", "Si", "Ge", "Ge", "Ge", "Ge", "Ge", "Ge", "Si", "Ge", "Si", "Ge", "Si", "Ge", "Ge", "Si", "Si", "Si", "Si", "Si", "Si", "Si", "Ge", "Si", "Si", "Ge", "Si", "Si", "Si", "Si", "Si", "Si", "Si", "Ge", "Ge", "Si", "Si", "Si", "Si", "Ge", "Si", "Si", "Si", "Si", "Si", "Si", "Si", "Ge", "Si", "Si", "Si", "Si", "Si", "Ge", "Si", "Si", "Si", "Ge", "Ge", "Si", "Si", "Si", "Si", "Si"], "positions_A": [[0.017, 7.675, 0.698], [1.925, 7.673, 2.055], [1.924, 1.881, 3.489], [7.658, 1.91, 4.926], [7.678, 0.005, 6.417], [1.938, 0.025, 7.79], [1.957, 1.916, 9.165], [0.036, 1.886, 10.572], [7.686, 3.846, 0.681], [1.953, 3.85, 2.097], [1.952, 5.802, 3.514], [0.012, 5.769, 4.953], [0.028, 3.834, 6.387], [1.935, 3.815, 7.794], [1.952, 5.764, 9.167], [7.66, 5.798, 10.578], [3.824, -0.002, 0.685], [5.758, 0.018, 2.087], [5.757, 1.914, 3.511], [3.864, 1.907, 4.924], [3.844, 7.66, 6.378], [5.744, 7.655, 7.795], [5.727, 1.886, 9.193], [3.81, 1.913, 10.594], [3.835, 3.841, 0.664], [5.728, 3.82, 2.105], [5.731, 5.765, 3.546], [3.829, 5.774, 4.952], [3.813, 3.861, 6.348], [5.749, 3.87, 7.802], [5.731, 5.796, 9.197], [3.861, 5.771, 10.598], [0.027, 7.683, 12.012], [1.935, 7.674, 13.36], [1.932, 1.898, 14.776], [7.662, 1.918, 16.215], [7.676, 3.842, 11.984], [1.962, 3.851, 13.365], [1.961, 5.788, 14.802], [0.009, 5.766, 16.231], [3.815, 0.004, 11.963], [5.75, 0.028, 13.368], [5.749, 1.909, 14.808], [3.86, 1.911, 16.235], [3.848, 3.839, 11.933], [5.719, 3.814, 13.4], [5.722, 5.773, 14.824], [3.832, 5.774, 16.253], [0.025, 7.685, 17.628], [1.922, 7.684, 19.009], [1.924, 1.899, 20.394], [0.024, 1.921, 21.762], [7.678, 7.675, 23.1], [1.913, 7.654, 24.456], [1.894, 1.925, 25.828], [7.657, 1.922, 27.236], [7.666, 3.841, 17.619], [1.925, 3.839, 19.003], [1.92, 5.783, 20.388], [7.678, 5.76, 21.736], [0.003, 3.848, 23.102], [1.913, 3.869, 24.455], [1.895, 5.757, 25.828], [0.002, 5.761, 27.209], [3.814, 7.661, 17.625], [5.759, 7.655, 18.989], [5.758, 1.949, 20.39], [3.817, 1.921, 21.775], [3.846, 7.673, 23.117], [5.77, 7.681, 24.472], [5.787, 1.917, 25.83], [3.868, 1.923, 27.238], [3.857, 3.865, 17.606], [5.757, 3.867, 18.976], [5.761, 5.735, 20.385], [3.844, 5.76, 21.744], [3.838, 3.849, 23.117], [5.77, 3.842, 24.472], [5.786, 5.765, 25.828], [3.838, 5.76, 27.209], [0.023, 7.675, 28.575], [1.913, 7.679, 29.977], [1.915, 1.892, 31.361], [0.028, 1.891, 32.741], [7.657, 3.849, 28.58], [1.911, 3.842, 29.984], [1.917, 5.788, 31.367], [7.682, 5.789, 32.72], [3.816, 7.674, 28.614], [5.767, 7.65, 29.958], [5.766, 1.935, 31.369], [3.813, 1.914, 32.739], [3.865, 3.85, 28.624], [5.771, 3.87, 29.976], [5.765, 5.747, 31.374], [3.84, 5.766, 32.726]]}, "run_times": ["r²SCAN+rVV10 relaxation of a strained layer in VASP, 2 runs (32 atoms): 880 to 1,162 s each on 16 vCPUs (AMD EPYC, Intel Xeon).", "r²SCAN and HSE06 levels of a strained layer in VASP, 2 runs (32 atoms): 629 to 2,318 s each on 16 vCPUs (AMD EPYC).", "r²SCAN levels of a strained layer, without and with spin–orbit coupling, in VASP, 2 runs (32 atoms): 395 to 654 s each on 16 vCPUs (Intel Xeon).", "r²SCAN relaxation of the superlattice in VASP (96 atoms): 431 s on 60 vCPUs (AMD EPYC)."]}